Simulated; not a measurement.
{"formula": "C38H30Cl2O2P2Ru", "space_group": "P-1", "property": "Bader charges", "method": {"name": "r²SCAN+rVV10, with Bader's analysis of the density", "program": "our DFT code", "known_error": "In our tests on over 100 crystals, our DFT code's and VASP's mean charges of an element differed by 0.01 e in the median, and by about 0.3 e at most, in perchlorates, where our DFT code's match a calculation with all the electrons."}, "notes": ["Sites are numbered by element in the order of the structure's list, and are given only where an element's atoms differ by 0.05 e or more.", "A Bader charge is not an oxidation state: in a salt it's usually smaller, and in an alloy it also counts how the atoms share the space.", "Our own script averages the atoms' charges, and gives any maximum of the density on a bond between two like atoms of a non-metal or metalloid to those atoms.", "The remaining notes are on the crystal's structure and ground state.", "In a crystal of molecules, the gap in r²SCAN+rVV10 was typically 35 to 45% narrower than by G₀W₀ in our tests."], "structure": {"cell": {"a": 8.769, "b": 10.354, "c": 10.63, "alpha": 107.51, "beta": 111.6, "gamma": 101.98}, "sites": [["Ru", "1a", 0, 0, 0], ["H", "2i", 0.0044, 0.6328, 0.1581], ["H", "2i", 0.004, 0.3805, 0.4605], ["H", "2i", 0.049, 0.0749, 0.722], ["H", "2i", 0.1221, 0.4635, 0.2479], ["H", "2i", 0.202, 0.1762, 0.6025], ["H", "2i", 0.2574, 0.5347, 0.7066], ["H", "2i", 0.3122, 0.442, 1.0052], ["H", "2i", 0.332, 0.782, 0.7426], ["H", "2i", 0.3383, 0.2031, 0.3121], ["H", "2i", 0.3969, 0.8637, 1.0014], ["H", "2i", 0.4222, 0.0826, 0.5533], ["H", "2i", 0.4096, 0.65, 0.4377], ["H", "2i", 0.4829, 0.8847, 0.6226], ["H", "2i", 0.5131, 0.6936, 0.0872], ["H", "2i", 0.4484, 0.4788, 0.2415], ["C", "2i", 0.0171, 0.5705, 0.8245], ["C", "2i", 0.0835, 0.4752, 0.8752], ["C", "2i", 0.1293, 0.7103, 0.867], ["C", "2i", 0.1445, 0.0326, 0.7013], ["C", "2i", 0.1327, 0.9325, 0.1389], ["C", "2i", 0.1329, 0.3751, 0.4817], ["C", "2i", 0.1545, 0.2796, 0.3698], ["C", "2i", 0.179, 0.9212, 0.7419], ["C", "2i", 0.2304, 0.09, 0.6331], ["C", "2i", 0.262, 0.5184, 0.9684], ["C", "2i", 0.2753, 0.4614, 0.6206], ["C", "2i", 0.3081, 0.7546, 0.9642], ["C", "2i", 0.3019, 0.868, 0.7127], ["C", "2i", 0.32, 0.2717, 0.4003], ["C", "2i", 0.3531, 0.0369, 0.6049], ["C", "2i", 0.3739, 0.6583, 0.0136], ["C", "2i", 0.3876, 0.9261, 0.6444], ["C", "2i", 0.4403, 0.4519, 0.6506], ["C", "2i", 0.4619, 0.3567, 0.5406], ["P", "2i", 0.0392, 0.8374, 0.8087], ["O", "2i", 0.2036, 0.8873, 0.2192], ["Cl", "2i", 0.2594, 0.192, 0.0557]], "relaxed_in": "r²SCAN+rVV10", "starting_structure": "a measured one from the Crystallography Open Database"}, "values": {"mean_charges_e": {"Ru": 0.82, "H": 0.06, "C": -0.07, "P": 1.86, "O": -1.19, "Cl": -0.6}, "charges_of_unlike_sites_e": {"C1": -0.03, "C2": -0.03, "C3": -0.68, "C4": -0.02, "C5": 1.03, "C6": -0.05, "C7": -0.64, "C8": -0.64, "C9": -0.03, "C10": -0.04, "C11": -0.04, "C12": -0.04, "C13": -0.04, "C14": -0.03, "C15": -0.03, "C16": -0.03, "C17": -0.03, "C18": -0.03, "C19": -0.03}, "mean_basin_volumes_Å3": {"Ru": 13.9, "H": 6.5, "C": 11.5, "P": 10.2, "O": 19.3, "Cl": 31.5}}, "ground_state": {"method": "r²SCAN+rVV10", "program": "our DFT code", "energy_above_hull_meV_per_atom": 185, "magnetic_order": "none"}, "notes_on_the_results": {"notes": ["The basins leave out 4% of the cell, where the density is under 0.001 electrons per bohr³.", "The remaining notes are on the crystal's structure and ground state.", "Its volume ends 5% smaller than in the measured structure from which it began. The calculation leaves out thermal and zero-point expansion."]}, "run_times": {"this_property": ["Our DFT code, r²SCAN+rVV10 single point with Bader charges (75 atoms, 60 k-points): 36 s on 16 vCPUs (AMD EPYC)."]}}